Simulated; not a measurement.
{"formula": "TaRhP", "space_group": "Pnma", "property": "plasma frequency and Fermi velocity", "method": {"name": "r²SCAN", "program": "The DFT code and BoltzTraP2 26.3.1", "known_error": "In our tests on 28 metals, its plasma frequencies missed the measured ones by 13% in the median and were mostly too high, most of all in the magnets Fe and FeSn, at 1.7 and 2.6 times the measured."}, "notes": ["BoltzTraP2 interpolated the bands from 1365 irreducible k-points. The sums over the Fermi surface are at 300 K, without spin–orbit coupling. The plasma frequency is Drude's, unscreened. All electrons are taken to have one mean free path λ, which isn't calculated. Correlations that make electrons heavier are left out."], "structure": {"cell": {"a": 6.318, "b": 3.73, "c": 7.161}, "sites": [["Ta", "4c", 0.0302, 0.25, 0.1655], ["Rh", "4c", 0.1496, 0.25, 0.5629], ["P", "4c", 0.265, 0.25, 0.8729]], "relaxed_in": "r²SCAN", "starting_structure": "a calculated one from the Materials Project"}, "values": {"plasma_frequency_eV": 3.18, "rms_fermi_velocity_1e5_m_per_s": 3.07, "resistivity_times_mean_free_path_1e-16_ohm_m2": 16.1, "lowest_plasma_frequency_eV": 3.07, "highest_plasma_frequency_eV": 3.28, "resistivity_times_mean_free_path_along_best_axis_1e-16_ohm_m2": 15.0, "resistivity_times_mean_free_path_along_worst_axis_1e-16_ohm_m2": 17.2}, "ground_state": {"method": "r²SCAN", "program": "dft", "energy_above_hull_meV_per_atom": 32, "magnetic_order": "none"}, "notes_on_the_results": {"notes": ["The plasma frequency is 3.28 eV along c, 3.19 along b and 3.07 along a, with a root mean square of 3.18.", "The resistivity times λ is 15.0 × 10⁻¹⁶ Ω m² along c, 16.3 along b and 17.2 along a, with a harmonic mean of 16.1."]}, "run_times": {"this_property": ["r²SCAN single point with band energies, 7 runs (12 atoms, 270 k-points): from 11 s (bands at 90 k-points) to 80 s (bands at 1,365 k-points) on 16 vCPUs, summing to 3.4 min.", "BoltzTraP2, band interpolation and Boltzmann transport, 4 runs (12 atoms, 6 bands): from 2 s (90 irreducible k-points) to 6 s (1,365 irreducible k-points) on 4 vCPUs (AMD EPYC), summing to 13 s.", "Together these used 56 vCPU-minutes."]}}